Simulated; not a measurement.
{"formula": "NaTa3N5", "space_group": "Cmcm", "property": "electric field gradients and quadrupole couplings", "method": {"name": "r²SCAN", "program": "dft", "known_error": "In our tests on 74 crystals, 83 quadrupole couplings of various elements lay typically 10% from the measured ones, and within 25% four times in five, though small ones can be far off."}, "notes": ["The gradients are for atoms at rest. Vzz is the tensor's principal value of largest size. A coupling is the size of eQVzz/h, for the isotope's tabulated quadrupole moment Q (Stone, IAEA, INDC(NDS)-0833, 2021). A site's number counts its element's sites in the structure's order.", "Spin–orbit coupling is left out, which can move the gradients at and beside Ta. In our tests it moved some heavy elements' by next to nothing, and Bi's in Bi₂Se₃ by over half."], "caution": "Some of these results are doubtful; see the notes after them.", "structure": {"cell": {"a": 4.003, "b": 10.2, "c": 10.366}, "sites": [["Na", "4c", 0, 0.0061, 0.25], ["Ta", "4c", 0, 0.2983, 0.25], ["Ta", "8f", 0, 0.3597, 0.547], ["N", "4c", 0, 0.7525, 0.25], ["N", "8f", 0, 0.1805, 0.0792], ["N", "8f", 0, 0.455, 0.1211]], "relaxed_in": "r²SCAN", "starting_structure": "a measured one from the Crystallography Open Database"}, "values": {"sites": {"Na": {"Vzz_1e21_V_per_m2": 0.66, "asymmetry": 0.59, "Vzz_axis": "along b (towards a neighbouring N)", "isotope": "23Na", "quadrupole_coupling_size_MHz": 1.65, "highest_NQR_line_MHz": 0.872}, "Ta1": {"Vzz_1e21_V_per_m2": -11.2, "asymmetry": 0.61, "isotope": "181Ta", "quadrupole_coupling_size_MHz": 858, "highest_NQR_line_MHz": 177}, "Ta2": {"Vzz_1e21_V_per_m2": 14.2, "asymmetry": 0.91, "isotope": "181Ta", "quadrupole_coupling_size_MHz": 1086, "highest_NQR_line_MHz": 212}, "N1": {"Vzz_1e21_V_per_m2": -2.06, "asymmetry": 0.6, "isotope": "14N", "quadrupole_coupling_size_MHz": 1.02, "highest_NQR_line_MHz": 0.918}, "N2": {"Vzz_1e21_V_per_m2": 1.88, "asymmetry": 0.15, "isotope": "14N", "quadrupole_coupling_size_MHz": 0.929, "highest_NQR_line_MHz": 0.733}, "N3": {"Vzz_1e21_V_per_m2": -1.72, "asymmetry": 0.89, "isotope": "14N", "quadrupole_coupling_size_MHz": 0.848, "highest_NQR_line_MHz": 0.826}}}, "ground_state": {"method": "r²SCAN", "program": "dft", "energy_above_hull_meV_per_atom": 42, "magnetic_order": "none"}, "notes_on_the_results": {"notes": ["At Ta1, Ta2, N1, N2 and N3, a coarser mesh of k-points may change the gradient by up to a quarter, or by 0.04 × 10²¹ V/m² where it is small.", "Where the asymmetry is near 1, Vzz's sign and axis say little."]}, "run_times": {"this_property": ["r²SCAN single point with electric field gradients, 2 runs (18 atoms): 7 s (432 k-points) and 15 s (960 k-points) on 16 vCPUs (AMD EPYC)."]}}